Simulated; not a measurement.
{"formula": "C10H26Cl2N6NiO8", "space_group": "P-1", "property": "effective masses", "method": {"name": "r²SCAN+rVV10 without spin–orbit coupling or phonons, as the bare bands' conductivity masses, averaged over each edge's carriers at 300 K", "program": "The DFT code and BoltzTraP2 26.3.1"}, "notes": ["A carrier's mass is the harmonic mean over directions.", "The distance to the next band is the least at one k-point, among the states within 0.1 eV of the edge.", "A density-of-states mass is that of one band with both spins which would hold as many carriers.", "The moments are held in their order, which a real crystal may have lost at 300 K. Another order, even of nearly the same energy, can halve or double a heavy mass.", "Values are capped at 50 mₑ. A heavier mass is only rough, and the interpolation's noise can make it far too light.", "Coordinates of k are in the reciprocal axes of the conventional cell.", "The remaining notes are on the crystal's structure and ground state.", "Without a U, the gap in r²SCAN+rVV10 of a compound with moments on an open d shell can be several times too narrow.", "r²SCAN+rVV10 can choose the wrong magnetic order, or give one to a crystal that really has none."], "caution": "Some of these results are doubtful; see the notes after them.", "values": {"electron_mass_mₑ": 4.1, "electron_masses_by_direction_mₑ": {"at 13° from [110]": 2.5, "at 10° from the normal to the ab plane": 4.1, "at 7° from [1−10]": 11}, "electron_density_of_states_mass_mₑ": 2.9, "effective_density_of_conduction_states_at_300_K_per_cm3": 1.3e+20, "conduction_bottom_at": "zone-boundary point k = (0.5, 0, 0)", "distance_to_the_next_conduction_band_of_its_spin_eV": 0.31, "distance_to_the_conduction_bottom_of_the_other_spin_eV": 0.06, "hole_mass_mₑ": "over 50", "hole_masses_by_direction_mₑ": {"at 2° from a": "over 50", "at 10° from the normal to the ac plane": "over 50", "at 8° from the normal to the ab plane": "over 50"}, "hole_density_of_states_mass_mₑ": 15, "effective_density_of_valence_states_at_300_K_per_cm3": 1.5e+21, "valence_top_at": "Γ", "distance_to_the_next_valence_band_of_its_spin_eV": 0.09, "distance_to_the_valence_top_of_the_other_spin_eV": 0.23}, "structure": {"cell": {"a": 7.427, "b": 7.403, "c": 10.11, "alpha": 103.79, "beta": 93.61, "gamma": 116.92}, "sites": [["N", "2i", 0.1183, 0.8514, 0.6105], ["N", "2i", 0.1214, 0.3291, 0.6023], ["N", "2i", 0.436, 0.8714, 0.6287], ["H", "2i", 0.0392, 0.4745, 0.7712], ["H", "2i", 0.1091, -0.001, 0.2488], ["H", "2i", 0.1341, 0.8651, 0.7836], ["H", "2i", 0.1486, 0.8356, 0.1392], ["H", "2i", 0.2378, 0.8397, 0.9186], ["H", "2i", 0.2785, 0.3974, 0.0719], ["H", "2i", 0.3069, 0.6365, 0.359], ["H", "2i", 0.3339, 0.2512, 0.6835], ["H", "2i", 0.3332, 0.4801, 0.7883], ["H", "2i", 0.386, 0.2628, 0.0238], ["H", "2i", 0.4451, 0.4931, 0.6383], ["H", "2i", 0.4779, 0.9777, 0.7248], ["H", "2i", 0.4546, 0.1583, 0.4109], ["Ni", "1a", 0, 0, 0], ["C", "2i", 0.0128, 0.6183, 0.3372], ["C", "2i", 0.0691, 0.2131, 0.4628], ["C", "2i", 0.2012, 0.6788, 0.4092], ["C", "2i", 0.2529, 0.8022, 0.5502], ["C", "2i", 0.3218, 0.3922, 0.6825], ["O", "2i", 0.0504, 0.8881, 0.1571], ["O", "2i", 0.1161, 0.8382, 0.8754], ["O", "2i", 0.1993, 0.1729, 0.4094], ["O", "2i", 0.2817, 0.2686, 0.0767], ["Cl", "2i", 0.3677, 0.732, 0.0742]], "relaxed_in": "r²SCAN+rVV10", "starting_structure": "a measured one from the Crystallography Open Database"}, "ground_state": {"method": "r²SCAN+rVV10", "program": "dft", "energy_above_hull_meV_per_atom": 104, "magnetic_order": "ferromagnetic", "kind_of_order_is_decided_in_this_method": false}, "notes_on_the_results": {"notes": ["Holes, whose edge lies at Γ: 95 mₑ at 2° from a, 700 at 10° from the normal to the ac plane and 2400 at 8° from the normal to the ab plane, with a harmonic mean of 240. Their density-of-states mass, that of one band with both spins which would hold as many carriers as all their valleys do, is 15.1 mₑ. At the edge's own wavevector, the next band of its spin lies 0.10 eV lower. Among the states within 0.1 eV of the edge, that vertical distance falls to about 0.09 eV. The other spin's edge lies about 0.23 eV lower.", "HSE06 puts the conduction bottom at zone-boundary point k = (0, 0.5, −0.5), so the electrons' masses may differ from these.", "HSE06 puts the valence top at zone-boundary point k = (0.5, −0.5, 0.5), so the holes' masses may differ from these.", "The remaining notes are on the crystal's structure and ground state.", "Its volume ends 6% smaller than in the measured structure from which it began. The calculation leaves out thermal and zero-point expansion.", "The magnetic order is undecided, since the lowest states are too close to rank with confidence. The spins lie 7.4 Å or more apart and hardly couple, so they would be paramagnetic at all but the lowest temperatures."], "on_the_method": {"known_error": "We have no test on magnets or on crystals of molecules or on bands as narrow as its electrons' and holes', whose masses depend strongly on the functional, and whose real carriers often hop as small polarons."}}, "run_times": {"this_property": ["r²SCAN+rVV10 single point with band energies, 5 runs (53 atoms, 90 k-points, spin-polarised): from 31 s (bands at 1 k-point) to 1.8 min (bands at 320 k-points) on 16 vCPUs, summing to 6.2 min.", "BoltzTraP2, band interpolation and Boltzmann transport (53 atoms, 11 bands, 318 irreducible k-points): 4 s on 4 vCPUs (Intel Xeon).", "Together these used 1.7 vCPU-hours."]}}